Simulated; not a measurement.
{"formula": "TlMgMnCl5", "space_group": "C2/c", "property": "effective masses", "method": {"name": "r²SCAN+U+rVV10 without spin–orbit coupling or phonons, as the bare bands' conductivity masses, averaged over each edge's carriers at 300 K", "program": "The DFT code and BoltzTraP2 26.3.1", "known_error": "We have no test on magnets, whose masses depend strongly on the functional and the U."}, "notes": ["A carrier's mass is the harmonic mean over directions.", "The distance to the next band is the least at one k-point, among the states within 0.1 eV of the edge.", "Spin–orbit coupling on its heavy atoms can change the masses markedly.", "The moments are held in their order, which a real crystal may have lost at 300 K. Another order, even of nearly the same energy, can halve or double a heavy mass.", "These masses can depend strongly on the U, and with the same U two codes differed by a quarter in one of our tests. Real carriers in such a crystal may hop as small polarons, which are left out.", "The remaining notes are on the crystal's structure and ground state.", "In our tests on five chlorides and bromides, the gap in r²SCAN with a U was up to 1.5 eV too narrow.", "With spin–orbit coupling a gap in r²SCAN+U+rVV10 is usually too narrow, so it needn't be nearer the real one than the gap without.", "r²SCAN+U+rVV10 can choose the wrong magnetic order, or give one to a crystal that really has none."], "caution": "The crystal's structure or ground state is in some doubt; see the notes after the results.", "values": {"electron_mass_mₑ": 1.9, "electron_masses_by_direction_mₑ": {"at 8° from [101]": 1.0, "at 12° from [10−1]": 2.1, "along b": 5.8}, "electron_density_of_states_mass_mₑ": 4.0, "effective_density_of_conduction_states_at_300_K_per_cm3": 2e+20, "distance_to_the_next_conduction_band_of_its_spin_eV": 0.0, "hole_mass_mₑ": 2.0, "hole_masses_by_direction_mₑ": {"at 16° from [101]": 1.1, "along b": 1.9, "at 12° from [10−1]": 17}, "hole_density_of_states_mass_mₑ": 2.8, "effective_density_of_valence_states_at_300_K_per_cm3": 1.2e+20, "distance_to_the_next_valence_band_of_its_spin_eV": 0.02}, "structure": {"cell": {"a": 8.479, "b": 11.526, "c": 9.114, "beta": 110.09}, "sites": [["Tl", "4e", 0, 0.3396, 0.25], ["Mg", "4a", 0, 0, 0], ["Mn", "4e", 0, 0.6816, 0.25], ["Cl", "4e", 0, 0.0702, 0.25], ["Cl", "8f", 0.1125, 0.1987, 0.5997], ["Cl", "8f", 0.1959, 0.4304, 0.9499]], "relaxed_in": "r²SCAN+U+rVV10 (U = 1.7 eV on Mn)", "starting_structure": "a calculated one from the Alexandria database"}, "ground_state": {"method": "r²SCAN+U+rVV10", "program": "dft", "energy_above_hull_meV_per_atom": 62, "magnetic_order": "antiferromagnetic"}, "notes_on_the_results": {"notes": ["The magnetic cell is twice as large as the crystal's primitive cell. That folds the bands, so the next band can be the same one, brought from another wavevector.", "The remaining notes are on the crystal's structure and ground state.", "The ground state's band edges weren't searched for again with spin–orbit coupling, so its gap with that may be too wide."]}, "run_times": {"this_property": ["r²SCAN+U+rVV10 single point with band energies, 10 runs (32 atoms, 48 k-points, spin-polarised): from 26 s (bands at 1 k-point) to 3.2 min (bands at 160 k-points) on 16 vCPUs, summing to 20 min.", "BoltzTraP2, band interpolation and Boltzmann transport (32 atoms, 40 bands, 457 irreducible k-points): 18 s on 4 vCPUs (AMD EPYC).", "Together these used 5.3 vCPU-hours."]}}